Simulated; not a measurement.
{"formula": "KTlTaCl6", "space_group": "P-31c", "property": "magnetic ground state among collinear orders", "method": {"name": "r²SCAN+rVV10", "program": "dft", "known_error": "On insulators without a U in our tests, it told rightly whether a magnet has a net moment or is an antiferromagnet in 124 of 135, missed measured ordered moments by 0.4 μB on average, and gave an order to 9 of 22 that really have none. Its competing phases and elements may have used any of our builds. Put on one zero, their energies agreed within 0.13 meV per atom in nine of ten, but about one magnetic run in fifty ended in another state."}, "notes": ["The moments are spins alone, and a site's is that within a sphere whose radius is about 0.4 of its atom's shortest bond. That holds only a third to three quarters of a 4d or 5d ion's spin.", "The values with spin–orbit coupling rest on a further run, with no atom moved and the spins started along c. All the others leave it out.", "Without a U, the gap in r²SCAN+rVV10 of a compound with moments on an open d shell can be several times too narrow.", "The magnetic orders were compared without spin–orbit coupling, which is strong on Ta, and can change which is lowest."], "caution": "Some of these results are doubtful; see the notes after them.", "values": {"magnetic_order": "ferromagnetic", "kind_of_order_is_decided_in_this_method": false, "net_moment_μB_per_formula_unit": 1.0, "magnetisation_T": 0.043, "site_moments_μB": {"Ta": 0.55}, "with_spin_orbit": {"sizes_of_spin_moments_μB": {"Ta": 0.54}, "net_spin_moment_μB_per_formula_unit": 0.97}, "without_it_on_the_same_k_points": {"sizes_of_spin_moments_μB": {"Ta": 0.55}, "net_spin_moment_μB_per_formula_unit": 1.0}, "list_of_orders_from_another_structure_or_filling": [{"order": "parallel spins", "energy_meV_per_magnetic_atom": 0}, {"order": "spins opposed in all of the Ta–Ta pairs at 7.04 Å and all at 7.08 Å", "energy_meV_per_magnetic_atom": 0.8}, {"order": "spins opposed in none of the Ta–Ta pairs at 7.04 Å and all at 7.08 Å", "energy_meV_per_magnetic_atom": 2.0}, {"order": "spins opposed in all of the Ta–Ta pairs at 7.04 Å and none at 7.08 Å", "energy_meV_per_magnetic_atom": 2.1}]}, "structure": {"cell": {"a": 7.513, "c": 11.127}, "sites": [["K", "2b", 0, 0, 0], ["Tl", "2c", "1/3", "2/3", 0.25], ["Ta", "2d", "2/3", "1/3", 0.25], ["Cl", "12i", 0.0738, 0.4021, 0.6246]], "relaxed_in": "r²SCAN+rVV10", "starting_structure": "a calculated one from the Alexandria database"}, "ground_state": {"method": "r²SCAN+rVV10", "program": "dft", "energy_above_hull_meV_per_atom": 73}, "notes_on_the_results": {"notes": ["By their coarse meshes of k-points, the list's energies can be several meV off.", "The runs in the list of orders had another structure, spin state or filling of the orbitals than the ground state, so their energies don't measure the coupling of its spins.", "The magnetic order is undecided, since the lowest states are too close to rank with confidence. One of them has opposed spins and no net moment, and the values are for another.", "This is the lowest state found from 17 collinear starts. The list's distances and energies, per Ta, are from rougher runs with fewer k-points, on one structure close to the final one. With the two compared states relaxed and with the full k-points, the best other state lies 0.8 meV per Ta higher. The gap depends on the order: in r²SCAN+rVV10 and on the same k-points, another state, with opposed spins and no net moment, has a gap that is 0.09 eV wider. The list leaves out further states, from +2.2 up.", "Parallel spins gain 99 meV per Ta on leaving the crystal's symmetry, under which the electrons share a degenerate level's orbitals equally. That comes from filling some of those orbitals rather than others, together with the distortion, and mostly from the filling if the atoms hardly move.", "A distortion to a lower symmetry strains the crystal by up to 0.4% and shifts atoms by up to 0.07 Å, which is averaged out in the structure that is given. Before that averaging, Ta has 6 Cl (2 at 2.40, 2 at 2.41 and 2 at 2.43 Å)."]}}